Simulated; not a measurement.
{"formula": "MnSn(BO3)2", "space_group": "R-3", "property": "Raman spectrum", "method": {"name": "harmonic modes at Γ, from force constants by displacements in r²SCAN+U, and Raman tensors by perturbation theory in PBEsol, with Placzek's formula for a powder's areas at 532 nm and 300 K, off resonance", "program": "The DFT code, with our own scripts for the modes, their symmetries and their areas", "known_error": "In our tests on 11 magnets with a gap, ten of them with a U, half of 62 measured Raman lines were met within 1.2%, and nine in ten within 3.8%."}, "notes": ["Strongest means of largest area. Widths aren't calculated, and a narrow line may stand taller.", "At third order the DFT code takes a magnet only in a GGA without a U, whose gap is usually far too narrow, and the response may then be several times too large. So the lines' areas, the permittivity and any longitudinal frequency are unsettled, and nothing that rests on them counts as a value.", "Only a few kinds of bond are examined in naming a mode's motion, so it may also stretch others.", "The magnetic order has less symmetry than the atoms, and the modes are averaged over its domains, so any splitting that it causes is left out.", "Scattering by magnons is left out.", "The values leave out spin–orbit coupling.", "The remaining notes are on the crystal's structure and ground state.", "In our tests on oxides of divalent Mn or Ni, the gap in r²SCAN with a U was mostly too narrow, by up to 1.8 eV.", "r²SCAN+U can choose the wrong magnetic order, or give one to a crystal that really has none."], "caution": "Some of these results are doubtful; see the notes after them.", "values": {"lines_allowed_by_symmetry": 8, "strongest_line_cm-1": null, "strongest_line_percent_of_area": null, "strongest_line_efficiency_1e-9_per_cm_per_sr": null, "total_efficiency_1e-9_per_cm_per_sr": null, "lines": [{"frequency_cm-1": 239, "symmetry": "Eg", "area_percent_of_strongest": null, "kinetic_energy_and_motion": "O 88%; shifts BO₃ groups"}, {"frequency_cm-1": 313, "symmetry": "Ag", "area_percent_of_strongest": null, "kinetic_energy_and_motion": "O 87%; shifts BO₃ groups"}, {"frequency_cm-1": 380, "symmetry": "Eg", "area_percent_of_strongest": null, "kinetic_energy_and_motion": "O 95%; turns BO₃ groups"}, {"frequency_cm-1": 463, "symmetry": "Ag", "area_percent_of_strongest": null, "kinetic_energy_and_motion": "O 77%, B 23%"}, {"frequency_cm-1": 645, "symmetry": "Eg", "area_percent_of_strongest": null, "kinetic_energy_and_motion": "O 93%; bends BO₃ groups"}, {"frequency_cm-1": 738, "symmetry": "Ag", "area_percent_of_strongest": null, "kinetic_energy_and_motion": "B 64%, O 36%; bends BO₃ groups"}, {"frequency_cm-1": 945, "symmetry": "Ag", "area_percent_of_strongest": null, "kinetic_energy_and_motion": "O 100%; stretches B–O symmetrically"}, {"frequency_cm-1": 1238, "symmetry": "Eg", "area_percent_of_strongest": null, "kinetic_energy_and_motion": "B 76%, O 24%; stretches B–O antisymmetrically"}], "optical_modes_by_where_symmetry_allows_them": {"Raman": "4Ag + 4Eg", "infrared": "5Au + 5Eu"}, "mean_electronic_permittivity_in_PBEsol": null}, "structure": {"cell": {"a": 4.784, "c": 15.337}, "sites": [["Mn", "3a", 0, 0, 0], ["Sn", "3b", 0, 0, 0.5], ["B", "6c", 0, 0, 0.2449], ["O", "18f", 0.0132, 0.2941, 0.2459]], "relaxed_in": "r²SCAN+U (U = 1.7 eV on Mn)", "starting_structure": "a measured one from the Crystallography Open Database"}, "ground_state": {"method": "r²SCAN+U", "program": "dft", "energy_above_hull_meV_per_atom": 0, "magnetic_order": "antiferromagnetic"}, "notes_on_the_results": {"notes": ["By the unsettled areas, the line of largest area, at 463 cm⁻¹ and of symmetry Ag, has an efficiency of 1490 × 10⁻⁹ per cm and steradian, and 79% of the area of all the lines. Together, they have 1893 × 10⁻⁹ per cm and steradian.", "In the vibration at 463 cm⁻¹, with the largest move of an atom taken as 0.1 Å, the first-order changes of length include +0.07 Å for Sn–O (2.07 Å long) and −0.08 Å for Mn–O (2.21 Å long).", "With a least direct gap of only 1.70 eV in PBEsol, the Raman strengths are rough, and in our test a gap of 1.2 eV gave ZnO the wrong strongest line. They grow fast as a gap narrows, so any error in the gap shows in them, and a laser of 2.33 eV that is near the real gap, or above it, gives other strengths, by resonance.", "A separate calculation of its harmonic spectrum, by frozen waves, found no imaginary mode at its own wavevectors."]}, "run_times": {"this_property": ["r²SCAN+U finite-difference Γ-point phonons with their ground state (20 atoms, 48 k-points, spin-polarised): 14 min on 16 vCPUs (AMD EPYC).", "PBEsol single point (20 atoms, 48 k-points, spin-polarised): 15 s on 4 vCPUs (AMD EPYC).", "PBEsol single point (20 atoms, 200 k-points, spin-polarised): 14 s on 16 vCPUs (AMD EPYC).", "PBEsol DFPT Raman tensors and χ⁽²⁾ with their ground state (20 atoms, 60 k-points, 96-point k-mesh for the field's response in a reduced basis, spin-polarised): 26 min on 16 vCPUs (AMD EPYC).", "PBEsol single point with band energies, 2 runs (20 atoms, 200 k-points, spin-polarised): 14 s (bands at 7 k-points) and 20 s (bands at 186 k-points) on 16 vCPUs (AMD EPYC).", "Together these used 11 vCPU-hours."]}}